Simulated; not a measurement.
{"material": "amorphous SiO₂/largely crystalline HfO₂ with an oxide layer of 75% Ge and 25% Al", "family": "dipole layers between amorphous silica and largely crystalline hafnia", "design": {"dopant": "Ge", "codopant": "Al", "share": 25}, "added_cations_1e14_per_cm2": {"Al": 1.81, "Ge": 5.44}, "method": "Learned potentials made this structure. NEP89 quenched the two films, and PET-MAD relaxed them, and then, with every mass set to 25 u, melted the middle of the stack at 5000 K, held it at 3200 K for 4.5 ps, cooled it to 1400 K in 9 ps and then to 100 K, and relaxed it. r²SCAN at 500 eV (PAW, Γ point, dipole correction) then relaxed it for up to 12 steps, towards 0.12 eV/Å. Atoms tagged 0 stayed where the potentials put them, and those tagged 2 moved as one body. The undoped stacks' and crystalline oxides' values were calculated beforehand in the DFT code, with the same PAW files. A threshold shift is the vacuum step of a blank, which is the same stack with a layer of HfO₂, less this stack's.", "check_against_measurements": "This method missed its check: for six elements, differences between mean shifts were 0.32 V off, where 0.25 was allowed and predicting no change gives 0.44. That supports a large change's direction, and not its size. The other quantities are unchecked. Measured with Al alone, in other stacks: +40 mV for each 10¹⁴/cm² (Suarez-Segovia et al., IEEE Electron Device Letters), and +0.12 V for 0.56 nm of its oxide (Zheng et al., IEEE Transactions on Electron Devices, 2022). No measured shift was compared for Ge.", "limits": "There is no silicon channel, gate metal or fixed charge, and the layer was put at the interface by hand. The potentials have no explicit long-range electrostatics. PET-MAD's energies favour large dipoles more than r²SCAN's do, so it probably exaggerates differences between layers. The slab's free faces can set its gap. The melt's height is fixed by an assumed volume for each oxide, which the added thickness mostly repeats.", "note": "This is one small glass. Its step scatters from glass to glass by 0.6 to 1.2 V, depending on the layer, so only the mean of many is a prediction. A state's shares are as the DFT code divides it among the atoms, and another division would give other shares.", "zero_of_the_shifts": "The blank only adds HfO₂ to HfO₂, which should shift nothing, yet its vacuum step lies 0.26 ± 0.05 V from that of the stack with no layer, for an unknown cause. So the zero of these shifts is unsure by about that much, and those from the blank were mostly more negative than the measured ones.", "threshold_shift_of_all_cells_V": {"mean": 0.017, "standard_error": 0.077, "cells": 126, "mean_from_the_stack_with_no_layer": 0.277}, "r2SCAN": {"vacuum_step_hafnia_less_silica_eV": -1.164, "slab_gap_eV": 4.343, "highest_filled_state_shares": {"Si": 0.0, "O": 0.95, "Hf": 0.04, "Al": 0.0, "Ge": 0.0}, "lowest_empty_state_shares": {"Si": 0.05, "O": 0.62, "Hf": 0.07, "Al": 0.01, "Ge": 0.26}, "threshold_shift_V": -0.254, "largest_force_left_eV_per_angstrom": 0.441, "dopants": {"Al": {"effective_coordination_number": 5.0, "oxygen_bond_angstrom": 1.873, "share_of_its_oxygens_on_Si": 0.27, "share_of_its_oxygens_on_Hf": 0.73}, "Ge": {"effective_coordination_number": 4.21, "oxygen_bond_angstrom": 1.782, "share_of_its_oxygens_on_Si": 0.18, "share_of_its_oxygens_on_Hf": 0.64}}, "Si_O_Si_bridges": 43, "oxygens_on_one_Si": 10, "O_O_bonds": 0}, "structure_from_the_learned_potentials": {"cell_angstrom": [10.5, 10.5, 29.0], "elements": "Si O O Si Si Si Si O O Si Si O Si O O O O O O Si O O Si O O O O Si O Si O Si O O O O O O Si O O O Si O Si O Si Si O Si O Si Si O O Si O O O O O O O Si O Si O O O O O O O O O Hf Hf Hf O O O Hf O Hf O Hf O Hf Hf Hf O O O Hf O O Hf Hf O O Hf Hf O O O Hf O O Hf O O Hf O O O O O Hf Hf O O Hf O O Hf O O Hf Hf O O O O O O O O O O O Hf O O O O O Al O O Ge O Ge Ge O O O O Ge O Ge Al O Ge O O O O", "tags": "00011000001101010111011001100101111101110100111110001101111001001010101012121222221222212211211211212121112211121121212211221222211121121121112211111111111111111111111", "positions_angstrom": [[0.76, 0.581, 5.934], [4.452, 4.374, 8.1], [8.65, 3.185, 6.823], [3.982, 4.001, 12.414], [10.017, 4.488, 10.583], [4.683, 7.5, 6.633], [5.706, 1.906, 6.026], [0.191, 9.733, 6.641], [2.17, 0.05, 5.281], [8.631, 1.666, 6.234], [5.984, 8.592, 9.919], [4.569, 7.869, 10.362], [9.533, 9.768, 7.783], [9.921, 0.348, 14.694], [4.379, 6.017, 6.02], [0.307, 3.207, 11.239], [1.183, 1.844, 6.859], [1.982, 10.112, 10.601], [8.82, 4.907, 11.554], [6.355, 2.35, 13.621], [5.341, 3.475, 5.762], [5.717, 9.885, 8.953], [8.069, 4.675, 12.98], [3.704, 10.429, 7.536], [3.813, 7.754, 7.989], [4.209, 10.193, 12.145], [0.52, 5.738, 10.586], [9.352, 4.511, 7.427], [2.787, 3.875, 6.123], [1.36, 2.797, 12.407], [4.206, 8.718, 5.643], [0.687, 1.322, 15.063], [10.194, 10.1, 9.222], [7.258, 6.05, 13.308], [7.076, 2.488, 15.082], [6.345, 0.768, 13.16], [7.197, 1.58, 5.484], [6.552, 9.288, 11.266], [3.382, 4.204, 9.32], [4.23, 5.54, 13.086], [8.646, 0.603, 7.476], [4.06, 3.752, 10.77], [1.56, 3.396, 7.07], [2.054, 3.38, 8.616], [3.373, 7.296, 9.432], [2.355, 4.079, 12.683], [1.084, 7.194, 10.802], [3.191, 0.508, 11.178], [1.844, 7.819, 9.519], [7.62, 7.162, 7.782], [9.89, 1.242, 5.241], [4.726, 0.668, 8.566], [5.773, 9.84, 12.588], [2.453, 1.7, 11.953], [8.622, 8.436, 7.779], [0.378, 9.847, 10.641], [6.952, 7.386, 9.301], [4.002, 1.171, 9.906], [4.799, 2.926, 13.313], [9.582, 4.357, 9.023], [0.354, 4.46, 6.791], [10.472, 8.319, 11.089], [4.675, 0.869, 5.307], [4.265, 4.461, 6.476], [0.699, 8.6, 13.747], [3.661, 10.243, 5.911], [3.074, 5.735, 9.654], [8.454, 5.859, 7.198], [2.241, 7.159, 11.924], [5.608, 1.663, 7.643], [8.462, 8.952, 13.156], [6.298, 7.531, 6.895], [2.445, 5.067, 20.309], [6.391, 1.594, 23.757], [1.924, 8.664, 19.953], [4.953, 1.593, 22.231], [5.752, 8.645, 18.436], [10.208, 5.088, 22.227], [6.065, 10.342, 21.944], [8.836, 5.087, 23.695], [3.539, 6.848, 21.752], [10.203, 1.593, 22.228], [9.806, 1.645, 20.1], [4.95, 8.594, 22.237], [3.537, 10.346, 21.749], [7.538, 10.342, 23.329], [8.797, 3.333, 21.744], [2.95, 6.859, 19.75], [7.541, 6.841, 23.329], [7.541, 3.338, 23.327], [2.064, 0.459, 15.208], [1.092, 3.538, 18.544], [3.579, 8.598, 23.709], [5.694, 4.983, 17.921], [7.518, 4.908, 16.639], [8.791, 6.843, 21.745], [3.154, 10.358, 19.577], [8.587, 10.331, 19.634], [1.139, 8.593, 23.756], [9.758, 5.176, 19.833], [2.288, 6.843, 23.334], [8.122, 3.225, 19.687], [6.074, 3.341, 21.936], [7.215, 1.429, 20.142], [9.208, 6.984, 15.016], [2.864, 3.231, 19.663], [0.824, 3.341, 21.936], [6.396, 5.089, 23.757], [8.717, 3.38, 15.983], [3.249, 7.68, 14.461], [9.288, 7.409, 17.874], [2.29, 3.341, 23.33], [2.32, 9.6, 17.763], [4.075, 3.894, 18.373], [0.817, 6.843, 21.943], [4.558, 8.736, 20.06], [0.815, 10.344, 21.943], [0.552, 8.608, 18.378], [2.286, 10.344, 23.333], [8.831, 8.593, 23.7], [1.323, 6.559, 18.466], [8.259, 6.871, 19.652], [3.581, 1.593, 23.706], [3.546, 3.339, 21.748], [5.134, 7.143, 15.143], [6.066, 6.844, 21.946], [1.144, 5.09, 23.756], [10.202, 8.594, 22.229], [4.957, 5.09, 22.232], [9.801, 8.54, 20.078], [7.136, 5.051, 19.694], [7.057, 10.385, 18.21], [8.787, 10.344, 21.742], [6.918, 6.927, 17.981], [4.51, 1.632, 20.093], [6.391, 8.592, 23.759], [1.892, 1.384, 19.232], [7.25, 8.581, 19.924], [1.138, 1.596, 23.758], [6.437, 2.898, 18.276], [2.714, 9.222, 15.881], [9.969, 5.124, 16.819], [3.585, 5.092, 23.701], [8.831, 1.588, 23.702], [0.758, 2.373, 13.821], [9.069, 2.808, 18.019], [0.186, 1.829, 18.375], [7.076, 7.561, 15.616], [1.048, 8.103, 16.289], [0.313, 5.092, 18.356], [1.272, 5.874, 14.325], [9.923, 9.774, 13.331], [0.396, 7.278, 14.878], [5.893, 8.575, 13.636], [10.305, 0.219, 11.894], [9.035, 4.255, 14.222], [4.672, 0.107, 18.192], [2.67, 6.361, 13.373], [7.148, 3.37, 12.631], [5.909, 1.293, 18.833], [7.653, 7.66, 13.903], [4.603, 6.581, 18.743], [8.284, 6.552, 16.604], [4.588, 8.507, 16.52], [4.96, 5.533, 16.141], [10.124, 10.448, 18.236], [0.178, 2.114, 16.375]]}, "structure_after_r2SCAN": {"cell_angstrom": [10.5, 10.5, 29.0], "elements": "Si O O Si Si Si Si O O Si Si O Si O O O O O O Si O O Si O O O O Si O Si O Si O O O O O O Si O O O Si O Si O Si Si O Si O Si Si O O Si O O O O O O O Si O Si O O O O O O O O O Hf Hf Hf O O O Hf O Hf O Hf O Hf Hf Hf O O O Hf O O Hf Hf O O Hf Hf O O O Hf O O Hf O O Hf O O O O O Hf Hf O O Hf O O Hf O O Hf Hf O O O O O O O O O O O Hf O O O O O Al O O Ge O Ge Ge O O O O Ge O Ge Al O Ge O O O O", "tags": "00011000001101010111011001100101111101110100111110001101111001001010101012121222221222212211211211212121112211121121212211221222211121121121112211111111111111111111111", "positions_angstrom": [[0.76, 0.581, 5.934], [4.452, 4.374, 8.1], [8.65, 3.185, 6.823], [3.795, 4.09, 12.387], [9.89, 4.524, 10.592], [4.683, 7.5, 6.633], [5.706, 1.906, 6.026], [0.191, 9.733, 6.641], [2.17, 0.05, 5.281], [8.631, 1.666, 6.234], [5.918, 8.58, 9.892], [4.501, 7.864, 10.349], [9.533, 9.768, 7.783], [9.438, 0.568, 14.578], [4.379, 6.017, 6.02], [0.156, 3.237, 11.236], [1.183, 1.844, 6.859], [1.834, 10.203, 10.565], [8.624, 4.87, 11.486], [6.041, 2.386, 13.513], [5.341, 3.475, 5.762], [5.688, 9.877, 8.925], [7.757, 4.712, 12.849], [3.704, 10.429, 7.536], [3.813, 7.754, 7.989], [4.018, 10.252, 12.065], [0.354, 5.801, 10.617], [9.352, 4.511, 7.427], [2.787, 3.875, 6.123], [1.179, 2.842, 12.417], [4.206, 8.718, 5.643], [0.189, 1.495, 15.084], [10.116, 10.127, 9.233], [6.971, 6.108, 13.055], [6.627, 2.526, 15.014], [6.134, 0.818, 13.052], [7.197, 1.58, 5.484], [6.429, 9.338, 11.227], [3.343, 4.233, 9.292], [3.98, 5.623, 13.043], [8.646, 0.603, 7.476], [3.948, 3.809, 10.77], [1.56, 3.396, 7.07], [2.054, 3.38, 8.616], [3.295, 7.315, 9.414], [2.153, 4.165, 12.652], [0.966, 7.244, 10.758], [3.04, 0.608, 11.113], [1.765, 7.851, 9.483], [7.62, 7.162, 7.782], [9.89, 1.242, 5.241], [4.726, 0.668, 8.566], [5.567, 9.899, 12.484], [2.29, 1.781, 11.92], [8.622, 8.436, 7.779], [0.251, 9.902, 10.669], [6.923, 7.397, 9.295], [3.933, 1.208, 9.862], [4.497, 2.948, 13.281], [9.582, 4.357, 9.023], [0.354, 4.46, 6.791], [10.374, 8.37, 11.096], [4.675, 0.869, 5.307], [4.265, 4.461, 6.476], [0.373, 8.776, 13.983], [3.661, 10.243, 5.911], [2.966, 5.755, 9.586], [8.454, 5.859, 7.198], [2.107, 7.196, 11.882], [5.608, 1.663, 7.643], [8.2, 8.975, 13.107], [6.298, 7.531, 6.895], [2.914, 5.267, 20.076], [5.117, 1.785, 23.629], [0.904, 8.894, 19.907], [3.679, 1.784, 22.104], [4.789, 8.804, 18.251], [8.934, 5.279, 22.099], [4.791, 10.532, 21.817], [7.562, 5.278, 23.568], [2.265, 7.039, 21.624], [8.929, 1.783, 22.101], [8.778, 1.785, 19.99], [3.677, 8.785, 22.109], [2.263, 10.537, 21.621], [6.264, 10.532, 23.202], [7.524, 3.523, 21.616], [2.206, 7.12, 19.568], [6.267, 7.031, 23.202], [6.268, 3.528, 23.2], [1.485, 0.564, 15.366], [0.239, 3.786, 18.769], [2.306, 8.789, 23.581], [4.762, 5.191, 17.686], [6.868, 5.016, 16.612], [7.517, 7.033, 21.617], [2.162, 10.533, 19.455], [7.593, 10.506, 19.476], [-0.135, 8.784, 23.629], [8.664, 5.306, 19.743], [1.014, 7.033, 23.206], [7.104, 3.436, 19.512], [4.8, 3.532, 21.808], [6.199, 1.618, 19.977], [8.768, 7.001, 14.878], [2.203, 3.441, 19.362], [-0.449, 3.531, 21.808], [5.123, 5.279, 23.629], [8.128, 3.481, 15.93], [2.698, 7.616, 14.449], [8.459, 7.448, 17.788], [1.016, 3.531, 23.203], [1.556, 9.528, 17.712], [3.108, 3.992, 17.774], [-0.456, 7.033, 21.816], [3.52, 8.84, 19.918], [-0.458, 10.534, 21.815], [-0.346, 8.722, 18.344], [1.012, 10.534, 23.205], [7.558, 8.783, 23.572], [0.418, 6.618, 18.756], [7.191, 7.059, 19.475], [2.307, 1.784, 23.578], [2.272, 3.53, 21.62], [4.655, 7.403, 14.998], [4.792, 7.034, 21.818], [-0.129, 5.281, 23.629], [8.928, 8.784, 22.101], [3.683, 5.281, 22.105], [8.726, 8.699, 19.936], [6.095, 5.233, 19.485], [6.187, 10.63, 17.973], [7.514, 10.534, 21.615], [5.956, 7.142, 17.846], [3.488, 1.867, 19.918], [5.118, 8.782, 23.632], [0.999, 1.565, 19.016], [6.214, 8.818, 19.737], [-0.135, 1.787, 23.63], [5.511, 3.09, 18.084], [2.009, 9.224, 15.816], [9.33, 5.259, 16.752], [2.311, 5.282, 23.574], [7.557, 1.778, 23.574], [0.549, 2.483, 13.835], [8.278, 2.967, 17.943], [-0.685, 1.963, 18.383], [6.637, 7.586, 15.467], [0.496, 7.863, 16.348], [-0.622, 5.246, 18.415], [0.752, 5.877, 14.042], [9.602, 9.87, 13.335], [-0.029, 7.222, 14.812], [5.579, 8.608, 13.494], [10.136, 0.259, 11.909], [8.604, 4.309, 14.177], [3.762, 0.262, 18.118], [2.316, 6.271, 13.316], [6.82, 3.409, 12.516], [5.015, 1.454, 18.61], [7.299, 7.673, 13.768], [3.557, 6.976, 18.162], [7.785, 6.538, 16.402], [3.996, 8.866, 16.218], [4.422, 5.702, 15.826], [9.272, 10.564, 18.162], [-0.468, 2.308, 16.332]]}, "run_times": ["melt and quench of 2 cells with the learned potential PET-MAD, 64 runs (167 atoms): 1,915 to 5,042 s each on 4 vCPUs (AMD EPYC, Intel Xeon).", "r²SCAN relaxation, 128 runs (167 atoms): 102 to 1,306 s each on 16 vCPUs (AMD EPYC, Intel Xeon).", "HSE06 single point, 4 runs (167 atoms): 376 to 426 s each on 16 vCPUs (AMD EPYC)."]}